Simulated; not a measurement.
{"formula": "KBF4", "space_group": "Pnma", "property": "refractive index and optical absorption", "method": {"name": "r²SCAN by independent particles, moved to HSE06's gap, without excitons, local fields, phonons or spin–orbit coupling", "program": "our DFT code", "known_error": "In our tests on 54 crystals with direct gaps over 1.2 eV, it missed the refractive index measured below the gap by 3% on average, while Abbe numbers were about a quarter too high, and absorption near the edge was often only half the measured."}, "notes": ["The onsets rest on HSE06's gap, which is too narrow in such halides, and leave out excitons, which lower a real edge and so take back part of that error. In our tests on five, that gap lay from 1.5 eV under the measured edge of absorption to 0.3 above it.", "The remaining notes are on the crystal's structure and ground state.", "The gap of a halide in r²SCAN is typically 25 to 35% too narrow, by our tests."], "caution": "The crystal's structure or ground state is in some doubt; see the notes after the results.", "values": {"refractive_index_at_long_wavelengths": 1.35, "electronic_permittivity": 1.83, "refractive_index_at_589_nm": 1.36, "refractive_index_at_589_nm_by_polarisation": {"along a": 1.36, "along b": 1.35, "along c": 1.35}, "birefringence_at_long_wavelengths": 0.003, "birefringence_at_589_nm": 0.003, "abbe_number": 160, "onset_of_direct_absorption_at_1_per_μm_eV": 11.27, "onset_above_band_gap_eV": 0.64, "onset_of_direct_absorption_at_10_per_μm_eV": 11.71, "direct_absorption_at_589_nm_per_μm": 0, "efficiency_of_an_ideal_solar_cell_0.5_μm_thick_by_direct_absorption_percent": 0.0}, "measured": ["Measured: refractive index 1.3 (avogadrite, at 589 nm).", "Measured: size of the birefringence 0.001."], "structure": {"cell": {"a": 8.577, "b": 5.389, "c": 6.964}, "sites": [["K", "4c", 0.1829, 0.25, 0.1594], ["B", "4c", 0.066, 0.25, 0.6886], ["F", "4c", 0.1878, 0.25, 0.5551], ["F", "4c", 0.4217, 0.25, 0.9029], ["F", "8d", 0.0789, 0.0381, 0.806]], "relaxed_in": "r²SCAN", "starting_structure": "a measured one from the Crystallography Open Database"}, "ground_state": {"method": "r²SCAN", "program": "our DFT code", "energy_above_hull_meV_per_atom": 0, "magnetic_order": "none"}, "notes_on_the_results": {"notes": ["Every transition is moved up by 1.40 eV, which makes the least direct gap 10.67 eV, as in HSE06. The band gap in HSE06 is 10.63 eV, and without phonons nothing is absorbed between the two.", "The transition across r²SCAN's least direct gap, at Γ, is weak: its Kane energy 2|p|²/m is 0.09 eV, as a mean over polarisations (0.00 along a, 0.28 along b and 0.00 along c). That is summed over the 3 transitions within about 0.03 eV of the lowest. The first transition at that point whose mean Kane energy is 1 eV or more lies 0.64 eV higher.", "Direct absorption that is under 1 per μm, but can still matter in a thick piece, begins at the least direct gap of 10.67 eV.", "Some polarisation reaches 1 per μm at 11.11 eV, and at 11.38 eV all of them do, a spread of 0.28 eV. By axis, it is first reached at 11.38 eV along a, 11.11 eV along b and 11.30 eV along c.", "Up to 18 eV, the mean ε₂, smoothed, has peaks of 1.3 at 14.8 eV, 0.86 at 16.2 eV and 1.1 at 17.7 eV.", "The remaining notes are on the crystal's structure and ground state.", "Only estimates put some other structures of this formula higher, so one may still be lower. They rest partly on a stored DFT result in ABINIT's r²SCAN, shifted by a fit to the scale of our DFT code's r²SCAN, and partly on a structure that a learned potential relaxed, and DFT didn't."]}, "run_times": {"this_property": ["Our DFT code, HSE06 single point with band energies (24 atoms, 24 k-points, bands at 5 k-points): 29 s on 16 vCPUs (AMD EPYC).", "Our DFT code, r²SCAN single point with independent-particle optics, 2 runs (24 atoms, 48 k-points): 14 s (1 k-point for the optics, 61 empty bands) and 7.5 min (90 empty bands) on 4 vCPUs (AMD EPYC).", "Together these used 39 vCPU-minutes."]}}